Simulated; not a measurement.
{"formula": "YBiO3", "space_group": "Pnma", "property": "point defect", "of": {"defect": "Zr on Y's site"}, "method": {"name": "r²SCAN supercell at one k-point, searched from several starting structures in PBEsol, corrected for its size, and set against HSE06's band edges", "program": "VASP 6.6.1, with our DFT code for the band edges and the permittivity, and pydefect 0.10.1 for the correction"}, "notes": ["Charges from +1 to −1 were calculated, in a supercell of 80 atoms whose images lie 11.5 Å apart. There, at one mean-value k-point, away from Γ, VASP relaxed twelve defect structures with PBEsol, and then, with r²SCAN, the best at each charge that the defect held. A relaxation stops, often at its first step in the second functional, once it is predicted to gain under 4 meV more in the first or 8 meV in the second, and that gain is counted. One that runs out of steps may have up to 50 meV left. The size correction (after Kumagai and Oba) uses a static permittivity of 22 to 39 by axis.", "Each charge's spin was chosen at a k-point that splits degenerate levels, and in PBEsol unless another came close there, so a higher one may be the true one. Only the nearest neighbours are listed, so longer bonds may be left out. In such a compound of Bi, HSE06's gap may be too wide as well as too narrow, and the levels' depths err with it. The edges' error also passes into the formation energies of charged states, and of those with a shallow or localised carrier.", "The remaining notes are on the crystal's structure and ground state.", "With spin–orbit coupling a gap in r²SCAN is usually too narrow, so it needn't be nearer the real one than the gap without."], "caution": "Some of these results are doubtful; see the notes after them.", "structure": {"cell": {"a": 6.233, "b": 8.395, "c": 5.755}, "sites": [["Y", "4a", 0, 0, 0], ["Bi", "4c", 0.0302, 0.25, 0.4875], ["O", "4c", 0.4486, 0.25, 0.6484], ["O", "8d", 0.1798, 0.567, 0.6638]], "relaxed_in": "r²SCAN", "starting_structure": "a calculated one from the Alexandria database"}, "values": {"host_band_gap_eV": 3.94, "stable_charges": [1, -1], "transition_levels": [{"charges": "+1/-1", "above_valence_band_eV": 2.72, "below_conduction_band_eV": 1.23}], "formation_energy_with_fermi_level_at_valence_band_top_eV": {"+1": -1.11, "0": 1.79, "-1": 4.32}, "formation_energy_with_fermi_level_in_mid_gap_eV": 0.86, "growth_for_these_energies": {"favours_the_defect": "most", "chemical_potentials_from_elements_at_0_K_eV": {"Zr": -7.03, "Y": -6.37}, "in_equilibrium_with": ["the phases into which the crystal would decompose, in its place", "elemental Bi", "solid Y₂O₃ from the Materials Project", "solid Y₃Bi₅O₁₂ (structure by analogy)", "solid Y₄Zr₃O₁₂ from the Materials Project"]}, "capture_of_a_carrier": {"charge_before": -1, "captures": "hole", "zero_phonon_line_eV": 2.53, "relaxation_energy_eV": 0.89, "mean_phonon_energy_meV": 44, "huang_rhys_factor": null, "classical_barrier_to_nonradiative_capture_eV": 0.76, "emission_peak_if_radiative_eV": 1.64, "emission_width_at_300_K_eV": 0.56}}, "ground_state": {"method": "r²SCAN", "program": "our DFT code", "energy_above_hull_meV_per_atom": 53, "magnetic_order": "none"}, "notes_on_the_results": {"notes": ["Aligned by the mean electrostatic potential, HSE06's valence-band top lies 0.44 eV below r²SCAN's, and its conduction-band bottom 0.16 eV above r²SCAN's, whose gap is 3.34 eV with the supercell's settings. These values leave out spin–orbit coupling, which narrows the ground state's gap by 0.40 eV. Unless it is said below, a deep level stays put while those edges move, so its depth changes by that edge's shift.", "The level (+1/−1) takes more than one electron at once (negative U), and there the charge 0 lies 0.19 eV higher.", "At a charge of +1, it has 6 O at 2.06 to 2.24 Å, where Y had 6 O at 2.28 to 2.31 Å. At a charge of −1, it has 6 O at 2.00 to 2.33 Å, where Y had 6 O at 2.28 to 2.31 Å, and one O atom has moved 1.1 Å off its site.", "These energies put the crystal 53 meV per atom above its competing phases of other formulas, so it is taken as level with them, which narrows the chemical potentials' range or fixes them.", "At a charge of −1 the defect can capture a hole from the valence-band top, which frees 2.53 eV. The atoms then move, by 10.2 amu^½ Å in mass-weighted distance, and give 0.89 eV to phonons, so the emission peaks at 1.64 eV. Of that relaxation, 0.26 eV is the correction for the cell's size, mostly for the ions' polarisation beyond it. The motion and its forces are only those within the cell. By the forces that set off that motion, the phonons' mean energy is 44 meV, and so the Huang–Rhys factor is 20. That makes the band 0.47 eV wide at half its height in the cold, and 0.56 eV at 300 K. The two states' parabolas cross 0.76 eV up, which is the classical barrier to capture without light. Any error in HSE06's gap passes into these energies. This capture is at the level (0/−1), 2.53 eV above the valence-band top and 1.41 eV below the conduction-band bottom. That isn't among the levels above, since the state at a charge of 0 misses being stable by 0.19 eV where it comes nearest. In that state, with one unpaired electron and 63% of the atoms' spin on one Bi, it has 6 O at 2.00 to 2.29 Å, where Y had 6 O at 2.28 to 2.31 Å. Stiff modes rule the phonons' mean energy, and far softer ones the atoms' motion, so that Huang–Rhys factor can't be trusted. This isn't the light of a transition within Zr's own d or f shells, which wasn't calculated. In our tests in GaN, this method's emission peaks were 0.15 to 0.9 eV too low.", "At a charge of −1 at least one starting structure didn't settle, or rearranged the whole cell, and is left out. Where Zr has a partly filled d or f shell, its levels are less sure, since r²SCAN misplaces such a shell.", "O₂ is taken as no richer than at 1000 K and 1 bar, and all else is at 0 K. With the Fermi level less than 1.11 eV above the valence-band top its energy is below zero, so it would form until it had pushed the Fermi level back. No growth is in equilibrium with so unstable a crystal. Its own atoms' chemical potentials are on average 0.05 eV higher than those that are used, and one element's may be many times that, which would shift the formation energies, but not the levels.", "Another form of this crystal is 2 meV per atom lower, so this one may be unstable to a distortion that this supercell can't hold.", "The remaining notes are on the crystal's structure and ground state.", "Without spin–orbit coupling, a wide gap in r²SCAN of an oxide of Bi is typically within about 10% of the measured edge of absorption."], "on_the_method": {"known_error": "Twenty donors' levels were 0.15 eV from measured ones on average, but the seven deeper than 0.1 eV were 0.4 off and the worst 1.4; formation energies were 0.5 eV off for Schottky and Frenkel pairs, nearly all in halides, and a like calculation of neutral oxygen vacancies was 0.8 eV off."}}, "run_times": {"this_property": ["Our DFT code, r²SCAN single point (20 atoms, 36 k-points): 16 s on 4 vCPUs (Intel Xeon).", "Our DFT code, HSE06 single point with band energies (20 atoms, 24 k-points, bands at 3 k-points): 76 s on 16 vCPUs (AMD EPYC).", "Our DFT code, r²SCAN single point with band energies (20 atoms, 64 k-points, bands at 4 k-points): 13 s on 4 vCPUs (AMD EPYC).", "Our DFT code, r²SCAN DFPT Γ-point phonons, permittivity and Born charges with their ground state (20 atoms, 36 k-points, further k-points of its own for the field's response): 62 s on 16 vCPUs (AMD EPYC).", "pydefect, finite-size charge corrections, 12 runs: 2 to 3 s each on 4 vCPUs (AMD EPYC), summing to 33 s.", "Its runs, timed or not, include those on the perfect crystal, and any on an element, but not those behind its hull of competing phases."]}}